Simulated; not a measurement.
{"step": "Ru(C2H5)* + H* → Ru* + C2H6*", "face": "Ru(10-11)", "about": "Part of a network of reactions for the thermal atomic layer deposition of Ru on itself. The slab was cut from the crystal at rev-vdW-DF2's lattice (a = 2.711, c = 4.276 Å), and is 6.5 Å thick, with its lowest 50% of atoms held. In rev-vdW-DF2 its surface energy is 10% above that of the lowest face that was tried, (0001). In rev-vdW-DF2's tests of this slab with Cl, CO and an adatom, a finer k-mesh than the energies' moved an energy of adsorption by up to 0.02 eV (1.0%), a wider cell (where the site was the same) by 0.008 eV (0.4%), and more held layers by 0.09 eV (4.8%), where the percentages are of those energies' mean size.", "method": "Plane-wave PAW DFT in our DFT code. rev-vdW-DF2 made the structures and vibrations, from starts that learned potentials proposed, and r²SCAN+rVV10, optB88-vdW and RPBE are single points on those structures. optB88-vdW is close kin to rev-vdW-DF2, so their agreement shows little, and RPBE has no dispersion, so it binds large fragments too weakly. A star marks what is adsorbed. Each fragment is alone in its cell on a clean face, where a film that grows is crowded and rough. Energies are electronic, with no zero-point energy unless they say so. The slab is Ru56, with its lowest 28 atoms held, in a cell of 0.93 nm² by 25 Å, with a dipole correction. Its k-mesh is 2×2 shifted for structures and 3×3 for energies, which are extrapolated from a Gaussian smearing of 0.2 eV. Each energy had a search for lower electronic states. rev-vdW-DF2's also tested for a magnet, and the other methods have spin only where it found one. Wavenumbers are with the slab held still, so by the reduced mass the stretch of a bond to one of its atoms is too low, by up to about half where that atom is much the lighter. Reactants and products are each at their lowest found, and apart, from runs that aren't among those timed here. Atoms count as bonded within 1.22 times the sum of their covalent radii plus 0.1 Å, and hollows of different stacking aren't told apart.", "search": "The learned potential PET-MAD began 18 scans and 40 guesses with the bonds half made, and refined the lowest, which it also tried at 24 other places. Another learned potential climbed from 32 copies of the lowest tops. DFT tried 2 of the lowest paths, and a lower one may exist. Moves between sites and conformers are taken to be faster than the step. One calculator jumped between all these structures, which is the likely cause of any warning on its trajectory's energy.", "known_errors": ["Against 15 barriers of small molecules on Ru, Rh, Ir and NiAl, derived from measurements (three are those of functionals that match molecular beams, one of them RPBE), the mean absolute error was 0.41 eV (46% of the mean size) in rev-vdW-DF2, 0.50 (55%) in r²SCAN+rVV10, 0.35 (39%) in optB88-vdW and 0.16 (18%) in RPBE. On average rev-vdW-DF2 put the 7 from the gas 0.56 eV (77%) too low, the 5 splittings on the surface 0.29 eV (31%) too low and the 3 recombinations 0.28 eV (22%) too high. In rev-vdW-DF2, 29 differences between them of over 0.2 eV (0.87 on average) were 58% off, and 86% had the right sign. So rev-vdW-DF2 missed our pass mark (0.2 eV and 25%, with differences under 50% off and 85% right in sign). RPBE met it. Trends between faces are barely tested. No measured case had a halogen, a precursor or a large ligand, or was on Mo or a silicide.", "In all 26 whole reactions that were checked against tabulated enthalpies (of metal halides, carbonyls and RuO₄), all four methods put the way from the gaseous precursor to the film too far uphill, by a mean 1.6 to 1.9 eV a molecule (47% to 57% of the mean size). Their spread doesn't show this error, and how it's shared among the steps is unknown.", "A random 162 steps were searched again on PET-MAD alone, about three times as hard and from another seed. In rev-vdW-DF2 its top was over 0.1 eV lower (about 14% of a typical barrier) in 24, and that much higher in 11. Only 10 of the lower ones were converged saddles that lead to the products, and those were at most 0.5 eV lower.", "As a test of the program alone, VASP made r²SCAN+rVV10 single points on the same structures for 1099 steps of smaller fragments without spin. Its barriers differed from our DFT code's by a mean 0.004 eV (0.6% of their mean size), and by at most 0.03."], "outcome": "The top is a saddle that was converged on DFT's forces, with a negative curvature along its mode. DFT relaxations from its two sides gave the structures before and after it. Those could stop at 0.05 eV/Å, so either may be a shelf and no true minimum. It's the highest point of a path of several stages, not all of which DFT followed.", "top_above_the_reactants_eV": {"rev-vdW-DF2": 1.0, "r²SCAN+rVV10": 1.09, "optB88-vdW": 1.01, "RPBE": 0.95, "range": "0.14 eV, 14% of their mean size (0.09 eV without RPBE)"}, "reaction_energy_eV": {"rev-vdW-DF2": 0.57, "r²SCAN+rVV10": 0.68, "optB88-vdW": 0.48, "RPBE": 0.6, "range": "0.20 eV, 34% of their mean size (0.20 eV without RPBE)", "signs": "agree"}, "rates": {"about": "By transition-state theory, at kT/h over the highest in free energy of the top and the two sides, with no tunnelling, diffusion or count of equivalent paths. Where two fragments meet, a constant is per site, and is to be multiplied by both coverages. The adsorbate's atoms vibrate harmonically on a rigid slab, with imaginary modes and those under 50 cm⁻¹ raised to that, which understates the entropy of what is loosely bound.", "°C": [200, 300, 400], "forward": {"rev-vdW-DF2_zero_point_change_to_the_top_eV": -0.01, "rev-vdW-DF2_prefactor_over_the_top_at_300_°C_per_s": "1.0e+13", "log10_rate_constant_per_s": {"rev-vdW-DF2": [2.4, 4.3, 5.6], "r²SCAN+rVV10": [1.4, 3.5, 5.0], "optB88-vdW": [2.3, 4.2, 5.6], "RPBE": [3.0, 4.8, 6.1], "range": [1.6, 1.3, 1.1], "range_without_RPBE": [1.0, 0.8, 0.6]}}, "backward": {"rev-vdW-DF2_zero_point_change_to_the_top_eV": -0.13, "rev-vdW-DF2_prefactor_over_the_top_at_300_°C_per_s": "2.2e+12", "log10_rate_constant_per_s": {"rev-vdW-DF2": [9.0, 9.6, 10.1], "r²SCAN+rVV10": [9.2, 9.8, 10.2], "optB88-vdW": [8.0, 8.8, 9.3], "RPBE": [9.9, 10.4, 10.7], "range": [1.9, 1.6, 1.4], "range_without_RPBE": [1.2, 1.0, 0.9]}}}, "in_rev-vdW-DF2": {"apart": {"Ru(C2H5)*": "Ru to 4 Ru", "H*": "H to 3 Ru", "Ru*": "Ru to 4 Ru", "C2H6*": "no bond to the slab"}, "along_the_path": {"before": {"eV_against_the_top_on_the_structures_mesh": -0.62, "parting_Ru1–C2_Å": 2.05, "forming_C2–H9_Å": 3.22, "bonded": "Ru to 4 Ru; H to 2 Ru"}, "top": {"eV_against_the_top_on_the_structures_mesh": 0.0, "parting_Ru1–C2_Å": 2.13, "forming_C2–H9_Å": 1.57, "bonded": "Ru to 4 Ru"}, "after": {"eV_against_the_top_on_the_structures_mesh": -0.53, "parting_Ru1–C2_Å": 2.55, "forming_C2–H9_Å": 1.12, "bonded": "Ru to 4 Ru"}}, "at_the_top": {"bonds_to_the_slab_Å": {"Ru1–Ru(s)": [2.44, 2.46, 2.55, 2.67]}, "own_bonds_Å": {"Ru1–C2": 2.13, "C2–H3": 1.11, "C2–H4": 1.11, "C2–C5": 1.52, "C5–H6": 1.1, "C5–H7": 1.1, "C5–H8": 1.1, "Ru1–H9": 1.66}, "bader_charge_e": 0.04, "bader_charges_e": {"Ru1": 0.13, "C2": -0.19, "H3": 0.03, "H4": 0.02, "C5": 0.05, "H6": 0.0, "H7": 0.01, "H8": 0.01, "H9": -0.01}, "work_function_eV": {"clean": 5.2, "with_it": 4.32}, "d_band_centre_of_the_bonded_atoms_when_clean_eV": -1.38, "largest_move_of_a_slab_atom_Å": 0.13, "wavenumbers_cm-1": "836i 16 58 80 109 122 145 180 311 346 397 681 887 927 1000 1132 1206 1354 1364 1443 1444 1859 2840 2912 2939 3000 3017", "structure_Å": "Ru1 0.00 0.00 1.55; C2 -0.53 -0.45 3.57; H3 0.45 -0.93 3.79; H4 -0.48 0.63 3.80; C5 -1.66 -1.12 4.33; H6 -1.49 -1.04 5.42; H7 -1.74 -2.18 4.08; H8 -2.63 -0.64 4.10; H9 -1.17 -0.96 2.23; Ru(s) 1.35 1.43 -0.27; Ru(s) 1.31 -1.28 -0.23; Ru(s) -1.29 1.50 0.08; Ru(s) -1.34 -1.41 0.07"}}, "run_times": ["a search for a fragment's poses with the learned potential PET-MAD (64 atoms): 526 s on 16 vCPUs (Intel Xeon).", "a search for a step's saddles with the learned potential PET-MAD (65 atoms): 1,214 s on 16 vCPUs (AMD EPYC).", "rev-vdW-DF2 search for a saddle and its ends in our DFT code, with the learned potential PET-MAD choosing the steps (65 atoms): 1,230 s on 16 vCPUs (AMD EPYC).", "rev-vdW-DF2 relaxation of a slab in our DFT code (56 atoms): 27 s on 16 vCPUs (AMD EPYC).", "rev-vdW-DF2 single point on a slab in our DFT code, with a search for lower electronic states, 3 runs (56 to 65 atoms): 19 to 599 s each on 16 vCPUs (AMD EPYC, Intel Xeon).", "r²SCAN+rVV10 single point on a slab in our DFT code, with a search for lower electronic states, 2 runs (56 to 65 atoms): 107 to 300 s each on 16 vCPUs (AMD EPYC, Intel Xeon).", "optB88-vdW single point on a slab in our DFT code, with a search for lower electronic states, 2 runs (56 to 65 atoms): 66 to 68 s each on 16 vCPUs (Intel Xeon).", "RPBE single point on a slab in our DFT code, with a search for lower electronic states, 2 runs (56 to 65 atoms): 29 to 115 s each on 16 vCPUs (AMD EPYC, Intel Xeon).", "searches for saddles and their ends with a learned potential, and not DFT (65 atoms): 22 s on one shared H100.", "rev-vdW-DF2 force constants of an adsorbate by finite differences in our DFT code, 2 runs (65 atoms): 396 to 404 s each on 16 vCPUs (AMD EPYC)."]}